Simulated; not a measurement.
{"material": "amorphous B₂Ti₂O₇ on GaN", "family": "amorphous insulators on GaN and silicon carbide", "design": {"channel": "GaN", "host": "B", "guest": "Ti", "share": 0.5, "nitrogen": 0}, "what": "one periodic stack of amorphous B₂Ti₂O₇ and GaN(0001), with two interfaces", "formula": "Ga120Ti22B22H18N120O86", "method": "Quenched from the melt with the learned potential PET-MAD, and partly relaxed in r²SCAN with the channel's inner planes held. The barriers use this stack's line-up, HSE06 edges for the channel, and dielectric-dependent PBE0 edges for the vibrating glass. The channel is two mirrored halves, whose backs are capped with hydrogen and face each other across a gap.", "check_against_measurements": {"summary": "Barriers for holes were compared with 18 photoemission values from three groups, mostly of simple oxides on GaN. A change of insulator within one group's values was 0.63 eV off, against 1.03 eV for predicting no change, but among the metal oxides alone it was hardly better than predicting no change. Barriers for electrons failed the same check (1.6 eV off, no better than no change), and oxynitrides, the interface's own dipole and the other properties are unchecked.", "properties": {"barrier for holes": {"bar": "missed, with an error in a change of 0.63 eV, where 0.5 was allowed and predicting no change gives 1.03", "least_change_taken_as_resolved": "0.65 eV"}}, "failed": {"barrier for electrons": "an error in a change of 1.63 eV, against a bar of 0.50 and 1.60 for predicting no change"}}, "known_limit": "Against 12 measured cases on GaN and SiC, ten of this method's conduction edges were within about 0.8 eV, as often high as low. MgO's was about 3 eV too low, and that of an oxide of Al and Ti 1.5 eV too high. So a change in the barrier for electrons between insulators was no better than predicting none.", "caveats": ["By our own rule, a cell is partly crystallised if its cations' strongest Bragg peak is over half a perfect crystal's. Glassy ones have 0.15 to 0.4 of it, and some lie between.", "The hybrid's gaps of these glasses can miss those of real films by about 2 eV either way. Silica's is 9.9 eV against a measured 8.9 (Afanas'ev and Stesmans, 2000), and MgO's barriers on GaN are 2.3 eV for holes and 0.1 for electrons, against a measured 1.2 and 2.8 (Supardan and colleagues, 2019)."], "against_photoemission": "This very pair wasn't compared. In the check's TiO₂ on GaN, the insulator's conduction edge over the channel's valence edge is 0.53 eV above one group's measured value, and the barrier for holes is 0.34 eV above one group's measured value. This design may miss by another amount.", "quench_ps": 14.4, "partly_crystallised": false, "strongest_bragg_peak_of_the_cations": 0.163, "barriers_ev": {"electrons": 0.994, "holes": 2.024}, "r2scan_gap_at_one_k_point_ev": 1.984, "largest_force_left_ev_angstrom": 0.096, "structure_from_learned_potential": {"lattice_angstrom": [[9.567, 5.524, 0.0], [-9.567, 5.524, 0.0], [0.0, 0.0, 46.285]], "sites_fractional": [["Ga", 0.9982, 0.4982, 0.6051], ["Ga", 0.1611, 0.8312, 0.605], ["Ga", 0.0002, 0.001, 0.6037], ["Ga", 0.1646, 0.3311, 0.6073], ["Ga", 0.3165, 0.6514, 0.6054], ["Ga", 0.3305, 0.166, 0.6061], ["Ga", 0.4946, 0.497, 0.6053], ["Ga", 0.6623, 0.8276, 0.6051], ["Ga", 0.4976, 0.9957, 0.6066], ["Ga", 0.6706, 0.3345, 0.6074], ["Ga", 0.8314, 0.6725, 0.6049], ["Ga", 0.831, 0.1641, 0.607], ["N", 0.1606, 0.6667, 0.5908], ["N", 0.3323, 0.9981, 0.5934], ["N", 0.1658, 0.1663, 0.5902], ["N", 0.3282, 0.4938, 0.5913], ["N", 0.4906, 0.8227, 0.5934], ["N", 0.5023, 0.3319, 0.5936], ["N", 0.6613, 0.6628, 0.5915], ["N", 0.8295, 0.9969, 0.5923], ["N", 0.6642, 0.1651, 0.5928], ["N", 0.8332, 0.5045, 0.5929], ["N", 0.9978, 0.8343, 0.5905], ["N", 0.9961, 0.33, 0.5929], ["Ga", 0.166, 0.6668, 0.5494], ["Ga", 0.3333, 0.0001, 0.5506], ["Ga", 0.1669, 0.1672, 0.5495], ["Ga", 0.3323, 0.4986, 0.5498], ["Ga", 0.4984, 0.8316, 0.5505], ["Ga", 0.5005, 0.3329, 0.5508], ["Ga", 0.6659, 0.6661, 0.5497], ["Ga", 0.8333, 0.0001, 0.55], ["Ga", 0.6666, 0.1667, 0.5506], ["Ga", 0.8333, 0.5007, 0.5504], ["Ga", 1.0, 0.8337, 0.5493], ["Ga", 0.0, 0.3324, 0.5506], ["N", 0.0, 0.5, 0.5363], ["N", 0.1667, 0.8333, 0.5363], ["N", 0.0, 0.0, 0.5363], ["N", 0.1667, 0.3333, 0.5363], ["N", 0.3333, 0.6667, 0.5363], ["N", 0.3333, 0.1667, 0.5363], ["N", 0.5, 0.5, 0.5363], ["N", 0.6667, 0.8333, 0.5363], ["N", 0.5, 0.0, 0.5363], ["N", 0.6667, 0.3333, 0.5363], ["N", 0.8333, 0.6667, 0.5363], ["N", 0.8333, 0.1667, 0.5363], ["Ga", 0.0, 0.5, 0.494], ["Ga", 0.1667, 0.8333, 0.494], ["Ga", 0.0, 0.0, 0.494], ["Ga", 0.1667, 0.3333, 0.494], ["Ga", 0.3333, 0.6667, 0.494], ["Ga", 0.3333, 0.1667, 0.494], ["Ga", 0.5, 0.5, 0.494], ["Ga", 0.6667, 0.8333, 0.494], ["Ga", 0.5, 0.0, 0.494], ["Ga", 0.6667, 0.3333, 0.494], ["Ga", 0.8333, 0.6667, 0.494], ["Ga", 0.8333, 0.1667, 0.494], ["N", 0.1667, 0.6667, 0.4801], ["N", 0.3333, 1.0, 0.4801], ["N", 0.1667, 0.1667, 0.4801], ["N", 0.3333, 0.5, 0.4801], ["N", 0.5, 0.8333, 0.4801], ["N", 0.5, 0.3333, 0.4801], ["N", 0.6667, 0.6667, 0.4801], ["N", 0.8333, 1.0, 0.4801], ["N", 0.6667, 0.1667, 0.4801], ["N", 0.8333, 0.5, 0.4801], ["N", 0.0, 0.8333, 0.4801], ["N", 1.0, 0.3333, 0.4801], ["Ga", 0.1667, 0.6667, 0.4379], ["Ga", 0.3333, 1.0, 0.4379], ["Ga", 0.1667, 0.1667, 0.4379], ["Ga", 0.3333, 0.5, 0.4379], ["Ga", 0.5, 0.8333, 0.4379], ["Ga", 0.5, 0.3333, 0.4379], ["Ga", 0.6667, 0.6667, 0.4379], ["Ga", 0.8333, 1.0, 0.4379], ["Ga", 0.6667, 0.1667, 0.4379], ["Ga", 0.8333, 0.5, 0.4379], ["Ga", 0.0, 0.8333, 0.4379], ["Ga", 1.0, 0.3333, 0.4379], ["N", 0.0, 0.5, 0.424], ["N", 0.1667, 0.8333, 0.424], ["N", 0.0, 0.0, 0.424], ["N", 0.1667, 0.3333, 0.424], ["N", 0.3333, 0.6667, 0.424], ["N", 0.3333, 0.1667, 0.424], ["N", 0.5, 0.5, 0.424], ["N", 0.6667, 0.8333, 0.424], ["N", 0.5, 0.0, 0.424], ["N", 0.6667, 0.3333, 0.424], ["N", 0.8333, 0.6667, 0.424], ["N", 0.8333, 0.1667, 0.424], ["Ga", 0.0, 0.5, 0.3817], ["Ga", 0.1667, 0.8333, 0.3817], ["Ga", 0.0, 0.0, 0.3817], ["Ga", 0.1667, 0.3333, 0.3817], ["Ga", 0.3333, 0.6667, 0.3817], ["Ga", 0.3333, 0.1667, 0.3817], ["Ga", 0.5, 0.5, 0.3817], ["Ga", 0.6667, 0.8333, 0.3817], ["Ga", 0.5, 0.0, 0.3817], ["Ga", 0.6667, 0.3333, 0.3817], ["Ga", 0.8333, 0.6667, 0.3817], ["Ga", 0.8333, 0.1667, 0.3817], ["N", 0.1667, 0.6667, 0.3679], ["N", 0.3333, 1.0, 0.3679], ["N", 0.1667, 0.1667, 0.3679], ["N", 0.3333, 0.5, 0.3679], ["N", 0.5, 0.8333, 0.3679], ["N", 0.5, 0.3333, 0.3679], ["N", 0.6667, 0.6667, 0.3679], ["N", 0.8333, 1.0, 0.3679], ["N", 0.6667, 0.1667, 0.3679], ["N", 0.8333, 0.5, 0.3679], ["N", 0.0, 0.8333, 0.3679], ["N", 1.0, 0.3333, 0.3679], ["H", 0.3333, 1.0, 0.3459], ["H", 0.1667, 0.1667, 0.3459], ["H", 0.3333, 0.5, 0.3459], ["H", 0.5, 0.8333, 0.3459], ["H", 0.6667, 0.6667, 0.3459], ["H", 0.6667, 0.1667, 0.3459], ["H", 0.8333, 0.5, 0.3459], ["H", 0.0, 0.8333, 0.3459], ["H", 1.0, 0.3333, 0.3459], ["Ga", 0.998, 0.5001, 0.0007], ["Ga", 0.1684, 0.8341, 0.9994], ["Ga", 0.0015, 0.9992, 0.0012], ["Ga", 0.1689, 0.34, 0.999], ["Ga", 0.3321, 0.6661, 0.0028], ["Ga", 0.3326, 0.1677, 0.9992], ["Ga", 0.5013, 0.5019, 0.0], ["Ga", 0.6718, 0.8347, 0.9983], ["Ga", 0.5011, 0.0, 0.0013], ["Ga", 0.6674, 0.3331, 0.9994], ["Ga", 0.8322, 0.6646, 0.0013], ["Ga", 0.8374, 0.1674, 0.9997], ["N", 0.1651, 0.6664, 0.0146], ["N", 0.3347, 0.0024, 0.0138], ["N", 0.168, 0.1718, 0.0132], ["N", 0.3348, 0.5015, 0.0146], ["N", 0.5036, 0.8338, 0.0139], ["N", 0.5007, 0.3343, 0.0131], ["N", 0.6664, 0.6678, 0.014], ["N", 0.8352, 0.0004, 0.0139], ["N", 0.668, 0.1654, 0.0133], ["N", 0.8308, 0.4971, 0.0147], ["N", 0.0016, 0.83, 0.0141], ["N", 0.0016, 0.3344, 0.0146], ["Ga", 0.1658, 0.6665, 0.0563], ["Ga", 0.3333, 0.0004, 0.0559], ["Ga", 0.1672, 0.1681, 0.0556], ["Ga", 0.3332, 0.4995, 0.0564], ["Ga", 0.5015, 0.8336, 0.0561], ["Ga", 0.5003, 0.3335, 0.0555], ["Ga", 0.6664, 0.6671, 0.0559], ["Ga", 0.8334, 0.0001, 0.0558], ["Ga", 0.6674, 0.1668, 0.0558], ["Ga", 0.8329, 0.4992, 0.0562], ["Ga", 0.0005, 0.8325, 0.0561], ["Ga", 0.0006, 0.3334, 0.056], ["N", 0.0, 0.5, 0.0699], ["N", 0.1667, 0.8333, 0.0699], ["N", 0.0, 0.0, 0.0699], ["N", 0.1667, 0.3333, 0.0699], ["N", 0.3333, 0.6667, 0.0699], ["N", 0.3333, 0.1667, 0.0699], ["N", 0.5, 0.5, 0.0699], ["N", 0.6667, 0.8333, 0.0699], ["N", 0.5, 0.0, 0.0699], ["N", 0.6667, 0.3333, 0.0699], ["N", 0.8333, 0.6667, 0.0699], ["N", 0.8333, 0.1667, 0.0699], ["Ga", 0.0, 0.5, 0.1122], ["Ga", 0.1667, 0.8333, 0.1122], ["Ga", 0.0, 0.0, 0.1122], ["Ga", 0.1667, 0.3333, 0.1122], ["Ga", 0.3333, 0.6667, 0.1122], ["Ga", 0.3333, 0.1667, 0.1122], ["Ga", 0.5, 0.5, 0.1122], ["Ga", 0.6667, 0.8333, 0.1122], ["Ga", 0.5, 0.0, 0.1122], ["Ga", 0.6667, 0.3333, 0.1122], ["Ga", 0.8333, 0.6667, 0.1122], ["Ga", 0.8333, 0.1667, 0.1122], ["N", 0.1667, 0.6667, 0.1261], ["N", 0.3333, 1.0, 0.1261], ["N", 0.1667, 0.1667, 0.1261], ["N", 0.3333, 0.5, 0.1261], ["N", 0.5, 0.8333, 0.1261], ["N", 0.5, 0.3333, 0.1261], ["N", 0.6667, 0.6667, 0.1261], ["N", 0.8333, 1.0, 0.1261], ["N", 0.6667, 0.1667, 0.1261], ["N", 0.8333, 0.5, 0.1261], ["N", 0.0, 0.8333, 0.1261], ["N", 1.0, 0.3333, 0.1261], ["Ga", 0.1667, 0.6667, 0.1683], ["Ga", 0.3333, 1.0, 0.1683], ["Ga", 0.1667, 0.1667, 0.1683], ["Ga", 0.3333, 0.5, 0.1683], ["Ga", 0.5, 0.8333, 0.1683], ["Ga", 0.5, 0.3333, 0.1683], ["Ga", 0.6667, 0.6667, 0.1683], ["Ga", 0.8333, 1.0, 0.1683], ["Ga", 0.6667, 0.1667, 0.1683], ["Ga", 0.8333, 0.5, 0.1683], ["Ga", 0.0, 0.8333, 0.1683], ["Ga", 1.0, 0.3333, 0.1683], ["N", 0.0, 0.5, 0.1822], ["N", 0.1667, 0.8333, 0.1822], ["N", 0.0, 0.0, 0.1822], ["N", 0.1667, 0.3333, 0.1822], ["N", 0.3333, 0.6667, 0.1822], ["N", 0.3333, 0.1667, 0.1822], ["N", 0.5, 0.5, 0.1822], ["N", 0.6667, 0.8333, 0.1822], ["N", 0.5, 0.0, 0.1822], ["N", 0.6667, 0.3333, 0.1822], ["N", 0.8333, 0.6667, 0.1822], ["N", 0.8333, 0.1667, 0.1822], ["Ga", 0.0, 0.5, 0.2245], ["Ga", 0.1667, 0.8333, 0.2245], ["Ga", 0.0, 0.0, 0.2245], ["Ga", 0.1667, 0.3333, 0.2245], ["Ga", 0.3333, 0.6667, 0.2245], ["Ga", 0.3333, 0.1667, 0.2245], ["Ga", 0.5, 0.5, 0.2245], ["Ga", 0.6667, 0.8333, 0.2245], ["Ga", 0.5, 0.0, 0.2245], ["Ga", 0.6667, 0.3333, 0.2245], ["Ga", 0.8333, 0.6667, 0.2245], ["Ga", 0.8333, 0.1667, 0.2245], ["N", 0.1667, 0.6667, 0.2383], ["N", 0.3333, 1.0, 0.2383], ["N", 0.1667, 0.1667, 0.2383], ["N", 0.3333, 0.5, 0.2383], ["N", 0.5, 0.8333, 0.2383], ["N", 0.5, 0.3333, 0.2383], ["N", 0.6667, 0.6667, 0.2383], ["N", 0.8333, 1.0, 0.2383], ["N", 0.6667, 0.1667, 0.2383], ["N", 0.8333, 0.5, 0.2383], ["N", 0.0, 0.8333, 0.2383], ["N", 1.0, 0.3333, 0.2383], ["H", 0.3333, 1.0, 0.2603], ["H", 0.1667, 0.1667, 0.2603], ["H", 0.3333, 0.5, 0.2603], ["H", 0.5, 0.8333, 0.2603], ["H", 0.6667, 0.6667, 0.2603], ["H", 0.6667, 0.1667, 0.2603], ["H", 0.8333, 0.5, 0.2603], ["H", 0.0, 0.8333, 0.2603], ["H", 1.0, 0.3333, 0.2603], ["O", 0.9058, 0.1684, 0.7905], ["B", 0.7956, 0.0523, 0.8018], ["Ti", 0.3108, 0.5326, 0.8024], ["O", 0.3958, 0.2626, 0.9135], ["O", 0.7183, 0.1545, 0.8604], ["O", 0.2971, 0.8502, 0.8604], ["O", 0.5156, 0.9742, 0.6455], ["O", 0.9788, 0.4825, 0.9615], ["O", 0.2944, 0.1702, 0.6447], ["O", 0.8091, 0.9865, 0.8261], ["O", 0.8258, 0.3779, 0.6921], ["O", 0.9318, 0.9582, 0.9169], ["O", 0.9306, 0.8399, 0.7404], ["O", 0.7436, 0.6719, 0.9157], ["O", 0.1767, 0.3897, 0.9597], ["O", 0.704, 0.5074, 0.7165], ["O", 0.6434, 0.2879, 0.9606], ["O", 0.3001, 0.4524, 0.9062], ["B", 0.0338, 0.0134, 0.9373], ["O", 0.6784, 0.8351, 0.6462], ["B", 0.3401, 0.8243, 0.959], ["O", 0.5586, 0.1214, 0.7247], ["O", 0.143, 0.9641, 0.6943], ["O", 0.137, 0.2634, 0.6444], ["Ti", 0.4049, 0.1162, 0.752], ["O", 0.211, 0.2206, 0.8677], ["B", 0.5123, 0.5359, 0.6703], ["Ti", 0.6646, 0.99, 0.6631], ["B", 0.3098, 0.3181, 0.7756], ["O", 0.1263, 0.5329, 0.6864], ["O", 0.1129, 0.7977, 0.6436], ["O", 0.8402, 0.8517, 0.685], ["Ti", 0.0583, 0.6217, 0.7079], ["Ti", 0.8025, 0.7215, 0.7148], ["B", 0.1924, 0.9087, 0.7136], ["O", 0.012, 0.3376, 0.7532], ["Ti", 0.4868, 0.8883, 0.7817], ["Ti", 0.6011, 0.633, 0.7804], ["O", 0.0374, 0.5582, 0.7441], ["O", 0.501, 0.2946, 0.7325], ["O", 0.4588, 0.0601, 0.7807], ["B", 0.0975, 0.5082, 0.8396], ["O", 0.7527, 0.7821, 0.791], ["O", 0.6315, 0.6628, 0.7388], ["O", 0.2092, 0.7969, 0.7088], ["B", 0.9675, 0.6171, 0.8158], ["O", 0.4798, 0.8925, 0.7417], ["O", 0.2016, 0.5494, 0.6373], ["Ti", 0.0809, 0.8053, 0.8579], ["O", 0.3327, 0.1621, 0.9601], ["O", 0.6425, 0.9842, 0.7025], ["O", 0.4651, 0.6986, 0.7831], ["O", 0.0277, 0.9721, 0.964], ["B", 0.772, 0.4675, 0.7796], ["O", 0.9761, 0.7441, 0.8185], ["B", 0.826, 0.3912, 0.6626], ["O", 0.1912, 0.9401, 0.8871], ["O", 0.6703, 0.9874, 0.9094], ["Ti", 0.0445, 0.0692, 0.8826], ["O", 0.2235, 0.9681, 0.7413], ["Ti", 0.0692, 0.0065, 0.7576], ["Ti", 0.519, 0.4706, 0.7271], ["B", 0.7571, 0.5929, 0.9371], ["O", 0.2235, 0.8304, 0.9615], ["O", 0.9402, 0.687, 0.6945], ["O", 0.7725, 0.431, 0.8674], ["Ti", 0.5752, 0.0576, 0.9251], ["O", 0.0692, 0.6189, 0.8339], ["O", 0.504, 0.5532, 0.819], ["B", 0.0745, 0.476, 0.7598], ["O", 0.4757, 0.5098, 0.9608], ["O", 0.5353, 0.4813, 0.8669], ["O", 0.7605, 0.3716, 0.7585], ["O", 0.0038, 0.9268, 0.8536], ["B", 0.4028, 0.8552, 0.8414], ["O", 0.8063, 0.1369, 0.6465], ["B", 0.5617, 0.9967, 0.723], ["O", 0.8852, 0.5098, 0.7982], ["Ti", 0.3578, 0.3549, 0.8858], ["O", 0.7253, 0.4668, 0.923], ["O", 0.4093, 0.4403, 0.7614], ["O", 0.9235, 0.1161, 0.8747], ["Ti", 0.0179, 0.8517, 0.6655], ["O", 0.5118, 0.7024, 0.919], ["O", 0.7045, 0.8489, 0.9594], ["B", 0.9756, 0.2113, 0.7649], ["O", 0.1789, 0.5372, 0.7795], ["B", 0.1051, 0.5148, 0.6578], ["O", 0.3644, 0.834, 0.8132], ["O", 0.4674, 0.5086, 0.6434], ["B", 0.1663, 0.1586, 0.6465], ["O", 0.2434, 0.3413, 0.7975], ["O", 0.5266, 0.882, 0.8517], ["O", 0.2791, 0.1861, 0.7669], ["B", 0.3102, 0.934, 0.8849], ["O", 0.7112, 0.3541, 0.6467], ["O", 0.4744, 0.9508, 0.9597], ["Ti", 0.6907, 0.3347, 0.7226], ["O", 0.7282, 0.8385, 0.8784], ["O", 0.3397, 0.6971, 0.9613], ["B", 0.6833, 0.3349, 0.9337], ["B", 0.2978, 0.183, 0.9341], ["O", 0.42, 0.9906, 0.9028], ["O", 0.8632, 0.1846, 0.9604], ["B", 0.5851, 0.5631, 0.842], ["Ti", 0.8833, 0.8588, 0.8198], ["O", 0.9919, 0.3849, 0.8469], ["O", 0.8353, 0.7381, 0.6426], ["O", 0.9624, 0.4596, 0.6474], ["O", 0.6782, 0.5108, 0.7808], ["O", 0.4327, 0.4599, 0.6938], ["Ti", 0.9976, 0.348, 0.9447], ["O", 0.961, 0.3535, 0.907], ["O", 0.0086, 0.1263, 0.749], ["O", 0.6683, 0.9964, 0.789], ["O", 0.6437, 0.6455, 0.6778], ["O", 0.8034, 0.627, 0.9633], ["Ti", 0.3766, 0.5598, 0.9391], ["Ti", 0.8498, 0.3126, 0.8744], ["Ti", 0.7545, 0.5697, 0.8797], ["O", 0.729, 0.6485, 0.8431], ["O", 0.9513, 0.6873, 0.8802], ["O", 0.0467, 0.018, 0.6441], ["O", 0.0195, 0.9729, 0.7942], ["O", 0.2342, 0.5408, 0.8364], ["Ti", 0.7135, 0.9788, 0.865], ["B", 0.7443, 0.765, 0.6615], ["O", 0.1568, 0.124, 0.9244], ["Ti", 0.7009, 0.8254, 0.921], ["O", 0.678, 0.2413, 0.9133]]}, "structure_after_r2scan": {"lattice_angstrom": [[9.567, 5.524, 0.0], [-9.567, 5.524, 0.0], [0.0, 0.0, 46.285]], "sites_fractional": [["Ga", 0.0, 0.4996, 0.6051], ["Ga", 0.1633, 0.8324, 0.605], ["Ga", 0.0025, 0.003, 0.6036], ["Ga", 0.1663, 0.3327, 0.6072], ["Ga", 0.3192, 0.6532, 0.6055], ["Ga", 0.3333, 0.1679, 0.6061], ["Ga", 0.497, 0.4987, 0.6057], ["Ga", 0.6648, 0.8293, 0.6056], ["Ga", 0.5002, 0.9973, 0.6068], ["Ga", 0.6728, 0.336, 0.6075], ["Ga", 0.8334, 0.6741, 0.6054], ["Ga", 0.8327, 0.1655, 0.6069], ["N", 0.1624, 0.6677, 0.5909], ["N", 0.3344, 0.9994, 0.5935], ["N", 0.1681, 0.1681, 0.5901], ["N", 0.3307, 0.4954, 0.5914], ["N", 0.4933, 0.8244, 0.5937], ["N", 0.5045, 0.3339, 0.5937], ["N", 0.6639, 0.6648, 0.5918], ["N", 0.8315, 0.9983, 0.5924], ["N", 0.666, 0.1665, 0.5928], ["N", 0.8353, 0.5062, 0.593], ["N", 0.9999, 0.8357, 0.5908], ["N", 0.9982, 0.3319, 0.5929], ["Ga", 0.1661, 0.667, 0.5494], ["Ga", 0.3336, 0.0003, 0.5506], ["Ga", 0.1672, 0.1675, 0.5494], ["Ga", 0.3325, 0.4987, 0.5499], ["Ga", 0.4987, 0.8317, 0.5507], ["Ga", 0.5008, 0.3334, 0.5508], ["Ga", 0.6662, 0.6663, 0.5498], ["Ga", 0.8334, 0.0002, 0.5501], ["Ga", 0.6667, 0.1669, 0.5506], ["Ga", 0.8335, 0.501, 0.5504], ["Ga", 0.0001, 0.8337, 0.5494], ["Ga", 0.0002, 0.3326, 0.5505], ["N", 0.0, 0.5, 0.5363], ["N", 0.1667, 0.8333, 0.5363], ["N", 0.0, 0.0, 0.5363], ["N", 0.1667, 0.3333, 0.5363], ["N", 0.3333, 0.6667, 0.5363], ["N", 0.3333, 0.1667, 0.5363], ["N", 0.5, 0.5, 0.5363], ["N", 0.6667, 0.8333, 0.5363], ["N", 0.5, 0.0, 0.5363], ["N", 0.6667, 0.3333, 0.5363], ["N", 0.8333, 0.6667, 0.5363], ["N", 0.8333, 0.1667, 0.5363], ["Ga", 0.0, 0.5, 0.494], ["Ga", 0.1667, 0.8333, 0.494], ["Ga", 0.0, 0.0, 0.494], ["Ga", 0.1667, 0.3333, 0.494], ["Ga", 0.3333, 0.6667, 0.494], ["Ga", 0.3333, 0.1667, 0.494], ["Ga", 0.5, 0.5, 0.494], ["Ga", 0.6667, 0.8333, 0.494], ["Ga", 0.5, 0.0, 0.494], ["Ga", 0.6667, 0.3333, 0.494], ["Ga", 0.8333, 0.6667, 0.494], ["Ga", 0.8333, 0.1667, 0.494], ["N", 0.1667, 0.6667, 0.4801], ["N", 0.3333, 1.0, 0.4801], ["N", 0.1667, 0.1667, 0.4801], ["N", 0.3333, 0.5, 0.4801], ["N", 0.5, 0.8333, 0.4801], ["N", 0.5, 0.3333, 0.4801], ["N", 0.6667, 0.6667, 0.4801], ["N", 0.8333, 1.0, 0.4801], ["N", 0.6667, 0.1667, 0.4801], ["N", 0.8333, 0.5, 0.4801], ["N", 0.0, 0.8333, 0.4801], ["N", 1.0, 0.3333, 0.4801], ["Ga", 0.1667, 0.6667, 0.4379], ["Ga", 0.3333, 1.0, 0.4379], ["Ga", 0.1667, 0.1667, 0.4379], ["Ga", 0.3333, 0.5, 0.4379], ["Ga", 0.5, 0.8333, 0.4379], ["Ga", 0.5, 0.3333, 0.4379], ["Ga", 0.6667, 0.6667, 0.4379], ["Ga", 0.8333, 1.0, 0.4379], ["Ga", 0.6667, 0.1667, 0.4379], ["Ga", 0.8333, 0.5, 0.4379], ["Ga", 0.0, 0.8333, 0.4379], ["Ga", 1.0, 0.3333, 0.4379], ["N", 0.0, 0.5, 0.424], ["N", 0.1667, 0.8333, 0.424], ["N", 0.0, 0.0, 0.424], ["N", 0.1667, 0.3333, 0.424], ["N", 0.3333, 0.6667, 0.424], ["N", 0.3333, 0.1667, 0.424], ["N", 0.5, 0.5, 0.424], ["N", 0.6667, 0.8333, 0.424], ["N", 0.5, 0.0, 0.424], ["N", 0.6667, 0.3333, 0.424], ["N", 0.8333, 0.6667, 0.424], ["N", 0.8333, 0.1667, 0.424], ["Ga", 0.0, 0.5, 0.3817], ["Ga", 0.1667, 0.8333, 0.3817], ["Ga", 0.0, 0.0, 0.3817], ["Ga", 0.1667, 0.3333, 0.3817], ["Ga", 0.3333, 0.6667, 0.3817], ["Ga", 0.3333, 0.1667, 0.3817], ["Ga", 0.5, 0.5, 0.3817], ["Ga", 0.6667, 0.8333, 0.3817], ["Ga", 0.5, 0.0, 0.3817], ["Ga", 0.6667, 0.3333, 0.3817], ["Ga", 0.8333, 0.6667, 0.3817], ["Ga", 0.8333, 0.1667, 0.3817], ["N", 0.1667, 0.6667, 0.3679], ["N", 0.3333, 1.0, 0.3679], ["N", 0.1667, 0.1667, 0.3679], ["N", 0.3333, 0.5, 0.3679], ["N", 0.5, 0.8333, 0.3679], ["N", 0.5, 0.3333, 0.3679], ["N", 0.6667, 0.6667, 0.3679], ["N", 0.8333, 1.0, 0.3679], ["N", 0.6667, 0.1667, 0.3679], ["N", 0.8333, 0.5, 0.3679], ["N", 0.0, 0.8333, 0.3679], ["N", 1.0, 0.3333, 0.3679], ["H", 0.3333, 1.0, 0.3459], ["H", 0.1667, 0.1667, 0.3459], ["H", 0.3333, 0.5, 0.3459], ["H", 0.5, 0.8333, 0.3459], ["H", 0.6667, 0.6667, 0.3459], ["H", 0.6667, 0.1667, 0.3459], ["H", 0.8333, 0.5, 0.3459], ["H", 0.0, 0.8333, 0.3459], ["H", 1.0, 0.3333, 0.3459], ["Ga", 0.9981, 0.5009, 0.0012], ["Ga", 0.169, 0.8344, 0.9996], ["Ga", 0.0022, 0.9995, 0.0014], ["Ga", 0.1692, 0.3407, 0.9994], ["Ga", 0.3328, 0.6667, 0.0029], ["Ga", 0.3325, 0.1679, 0.9995], ["Ga", 0.5016, 0.503, 0.9999], ["Ga", 0.6722, 0.8356, 0.9981], ["Ga", 0.5016, 0.0009, 0.0014], ["Ga", 0.6673, 0.3336, 0.9996], ["Ga", 0.8317, 0.6648, 0.0011], ["Ga", 0.8379, 0.1682, 0.9998], ["N", 0.1661, 0.667, 0.0146], ["N", 0.3353, 0.0029, 0.0139], ["N", 0.1681, 0.1721, 0.0133], ["N", 0.3356, 0.5025, 0.0146], ["N", 0.5041, 0.8346, 0.0138], ["N", 0.5007, 0.3351, 0.013], ["N", 0.6668, 0.669, 0.0139], ["N", 0.8356, 0.0009, 0.0138], ["N", 0.6685, 0.1661, 0.0134], ["N", 0.8306, 0.4977, 0.0147], ["N", 0.0018, 0.8299, 0.014], ["N", 0.0018, 0.3351, 0.0147], ["Ga", 0.166, 0.6666, 0.0564], ["Ga", 0.3334, 0.0005, 0.056], ["Ga", 0.1671, 0.1682, 0.0557], ["Ga", 0.3334, 0.4997, 0.0564], ["Ga", 0.5016, 0.8337, 0.0561], ["Ga", 0.5002, 0.3337, 0.0555], ["Ga", 0.6664, 0.6673, 0.0558], ["Ga", 0.8332, 0.0, 0.0558], ["Ga", 0.6674, 0.1669, 0.0558], ["Ga", 0.8328, 0.4994, 0.0563], ["Ga", 0.0004, 0.8323, 0.0561], ["Ga", 0.0005, 0.3334, 0.0561], ["N", 0.0, 0.5, 0.0699], ["N", 0.1667, 0.8333, 0.0699], ["N", 0.0, 0.0, 0.0699], ["N", 0.1667, 0.3333, 0.0699], ["N", 0.3333, 0.6667, 0.0699], ["N", 0.3333, 0.1667, 0.0699], ["N", 0.5, 0.5, 0.0699], ["N", 0.6667, 0.8333, 0.0699], ["N", 0.5, 0.0, 0.0699], ["N", 0.6667, 0.3333, 0.0699], ["N", 0.8333, 0.6667, 0.0699], ["N", 0.8333, 0.1667, 0.0699], ["Ga", 0.0, 0.5, 0.1122], ["Ga", 0.1667, 0.8333, 0.1122], ["Ga", 0.0, 0.0, 0.1122], ["Ga", 0.1667, 0.3333, 0.1122], ["Ga", 0.3333, 0.6667, 0.1122], ["Ga", 0.3333, 0.1667, 0.1122], ["Ga", 0.5, 0.5, 0.1122], ["Ga", 0.6667, 0.8333, 0.1122], ["Ga", 0.5, 0.0, 0.1122], ["Ga", 0.6667, 0.3333, 0.1122], ["Ga", 0.8333, 0.6667, 0.1122], ["Ga", 0.8333, 0.1667, 0.1122], ["N", 0.1667, 0.6667, 0.1261], ["N", 0.3333, 1.0, 0.1261], ["N", 0.1667, 0.1667, 0.1261], ["N", 0.3333, 0.5, 0.1261], ["N", 0.5, 0.8333, 0.1261], ["N", 0.5, 0.3333, 0.1261], ["N", 0.6667, 0.6667, 0.1261], ["N", 0.8333, 1.0, 0.1261], ["N", 0.6667, 0.1667, 0.1261], ["N", 0.8333, 0.5, 0.1261], ["N", 0.0, 0.8333, 0.1261], ["N", 1.0, 0.3333, 0.1261], ["Ga", 0.1667, 0.6667, 0.1683], ["Ga", 0.3333, 1.0, 0.1683], ["Ga", 0.1667, 0.1667, 0.1683], ["Ga", 0.3333, 0.5, 0.1683], ["Ga", 0.5, 0.8333, 0.1683], ["Ga", 0.5, 0.3333, 0.1683], ["Ga", 0.6667, 0.6667, 0.1683], ["Ga", 0.8333, 1.0, 0.1683], ["Ga", 0.6667, 0.1667, 0.1683], ["Ga", 0.8333, 0.5, 0.1683], ["Ga", 0.0, 0.8333, 0.1683], ["Ga", 1.0, 0.3333, 0.1683], ["N", 0.0, 0.5, 0.1822], ["N", 0.1667, 0.8333, 0.1822], ["N", 0.0, 0.0, 0.1822], ["N", 0.1667, 0.3333, 0.1822], ["N", 0.3333, 0.6667, 0.1822], ["N", 0.3333, 0.1667, 0.1822], ["N", 0.5, 0.5, 0.1822], ["N", 0.6667, 0.8333, 0.1822], ["N", 0.5, 0.0, 0.1822], ["N", 0.6667, 0.3333, 0.1822], ["N", 0.8333, 0.6667, 0.1822], ["N", 0.8333, 0.1667, 0.1822], ["Ga", 0.0, 0.5, 0.2245], ["Ga", 0.1667, 0.8333, 0.2245], ["Ga", 0.0, 0.0, 0.2245], ["Ga", 0.1667, 0.3333, 0.2245], ["Ga", 0.3333, 0.6667, 0.2245], ["Ga", 0.3333, 0.1667, 0.2245], ["Ga", 0.5, 0.5, 0.2245], ["Ga", 0.6667, 0.8333, 0.2245], ["Ga", 0.5, 0.0, 0.2245], ["Ga", 0.6667, 0.3333, 0.2245], ["Ga", 0.8333, 0.6667, 0.2245], ["Ga", 0.8333, 0.1667, 0.2245], ["N", 0.1667, 0.6667, 0.2383], ["N", 0.3333, 1.0, 0.2383], ["N", 0.1667, 0.1667, 0.2383], ["N", 0.3333, 0.5, 0.2383], ["N", 0.5, 0.8333, 0.2383], ["N", 0.5, 0.3333, 0.2383], ["N", 0.6667, 0.6667, 0.2383], ["N", 0.8333, 1.0, 0.2383], ["N", 0.6667, 0.1667, 0.2383], ["N", 0.8333, 0.5, 0.2383], ["N", 0.0, 0.8333, 0.2383], ["N", 1.0, 0.3333, 0.2383], ["H", 0.3333, 1.0, 0.2603], ["H", 0.1667, 0.1667, 0.2603], ["H", 0.3333, 0.5, 0.2603], ["H", 0.5, 0.8333, 0.2603], ["H", 0.6667, 0.6667, 0.2603], ["H", 0.6667, 0.1667, 0.2603], ["H", 0.8333, 0.5, 0.2603], ["H", 0.0, 0.8333, 0.2603], ["H", 1.0, 0.3333, 0.2603], ["O", 0.9192, 0.1848, 0.7892], ["B", 0.8116, 0.0712, 0.8019], ["Ti", 0.3276, 0.553, 0.8034], ["O", 0.3925, 0.2605, 0.9143], ["O", 0.721, 0.1589, 0.8595], ["O", 0.3045, 0.869, 0.8593], ["O", 0.5227, 0.9787, 0.6458], ["O", 0.9801, 0.4848, 0.962], ["O", 0.2983, 0.1723, 0.6446], ["O", 0.8316, 0.0088, 0.826], ["O", 0.8286, 0.3799, 0.6919], ["O", 0.9282, 0.9612, 0.917], ["O", 0.9494, 0.8621, 0.7408], ["O", 0.74, 0.6708, 0.9156], ["O", 0.1768, 0.3905, 0.9603], ["O", 0.7241, 0.5262, 0.718], ["O", 0.643, 0.2861, 0.961], ["O", 0.2972, 0.4506, 0.9065], ["B", 0.0292, 0.014, 0.9377], ["O", 0.6866, 0.8407, 0.6466], ["B", 0.3412, 0.8251, 0.9589], ["O", 0.5735, 0.1362, 0.7256], ["O", 0.1526, 0.98, 0.6933], ["O", 0.1443, 0.2694, 0.6446], ["Ti", 0.4227, 0.1345, 0.7524], ["O", 0.2077, 0.2192, 0.8686], ["B", 0.5205, 0.5424, 0.671], ["Ti", 0.6722, 0.9965, 0.6633], ["B", 0.3268, 0.3381, 0.7753], ["O", 0.1327, 0.5457, 0.6864], ["O", 0.12, 0.8028, 0.644], ["O", 0.8492, 0.8603, 0.6853], ["Ti", 0.0834, 0.6485, 0.7083], ["Ti", 0.8185, 0.738, 0.7162], ["B", 0.2108, 0.9319, 0.7122], ["O", 0.0335, 0.3623, 0.7539], ["Ti", 0.5012, 0.9019, 0.7825], ["Ti", 0.6213, 0.647, 0.7825], ["O", 0.0598, 0.5836, 0.7444], ["O", 0.5214, 0.3142, 0.7333], ["O", 0.4727, 0.0777, 0.7813], ["B", 0.11, 0.5216, 0.8402], ["O", 0.7734, 0.7968, 0.7931], ["O", 0.6506, 0.6814, 0.7403], ["O", 0.2341, 0.8236, 0.7074], ["B", 0.9829, 0.634, 0.8165], ["O", 0.4949, 0.9071, 0.7426], ["O", 0.2055, 0.5531, 0.6375], ["Ti", 0.0837, 0.8109, 0.8601], ["O", 0.3266, 0.1578, 0.9606], ["O", 0.6533, 0.9968, 0.7027], ["O", 0.4862, 0.7167, 0.7853], ["O", 0.0202, 0.9684, 0.9641], ["B", 0.7921, 0.4831, 0.7799], ["O", 0.9894, 0.7602, 0.8194], ["B", 0.8298, 0.3941, 0.6624], ["O", 0.1939, 0.9401, 0.8897], ["O", 0.6729, 0.9886, 0.9089], ["Ti", 0.0396, 0.0763, 0.8837], ["O", 0.2416, 0.9919, 0.7397], ["Ti", 0.0909, 0.0313, 0.7561], ["Ti", 0.5382, 0.4898, 0.7273], ["B", 0.7502, 0.5904, 0.937], ["O", 0.2253, 0.8318, 0.9618], ["O", 0.9583, 0.7035, 0.6958], ["O", 0.7902, 0.4313, 0.8691], ["Ti", 0.579, 0.0583, 0.9255], ["O", 0.0787, 0.6315, 0.8357], ["O", 0.5152, 0.5584, 0.8194], ["B", 0.0958, 0.5005, 0.7603], ["O", 0.4755, 0.5123, 0.9606], ["O", 0.5309, 0.4708, 0.867], ["O", 0.7805, 0.3869, 0.759], ["O", 0.0099, 0.9364, 0.855], ["B", 0.407, 0.8671, 0.8406], ["O", 0.8127, 0.1429, 0.6464], ["B", 0.5752, 0.0107, 0.7235], ["O", 0.9052, 0.5275, 0.7984], ["Ti", 0.3562, 0.3537, 0.8864], ["O", 0.716, 0.4625, 0.9231], ["O", 0.4314, 0.4598, 0.7619], ["O", 0.924, 0.133, 0.8762], ["Ti", 0.0262, 0.8601, 0.6653], ["O", 0.5087, 0.7039, 0.918], ["O", 0.6996, 0.8467, 0.9589], ["B", 0.9951, 0.2338, 0.7645], ["O", 0.199, 0.5621, 0.7802], ["B", 0.1093, 0.5214, 0.6579], ["O", 0.37, 0.8467, 0.8123], ["O", 0.4764, 0.5155, 0.6439], ["B", 0.1715, 0.1635, 0.6465], ["O", 0.2564, 0.3616, 0.7964], ["O", 0.5284, 0.8865, 0.851], ["O", 0.2981, 0.2071, 0.7667], ["B", 0.3154, 0.9409, 0.8854], ["O", 0.7149, 0.3558, 0.6466], ["O", 0.476, 0.951, 0.9598], ["Ti", 0.7063, 0.3495, 0.7234], ["O", 0.7327, 0.8449, 0.8775], ["O", 0.3402, 0.6973, 0.9613], ["B", 0.6823, 0.333, 0.934], ["B", 0.2933, 0.1821, 0.9347], ["O", 0.4251, 0.9927, 0.9032], ["O", 0.8632, 0.1864, 0.9605], ["B", 0.5887, 0.5552, 0.8429], ["Ti", 0.9172, 0.8924, 0.8185], ["O", 0.0071, 0.3947, 0.8464], ["O", 0.8415, 0.7407, 0.6433], ["O", 0.9664, 0.4637, 0.6476], ["O", 0.6979, 0.5262, 0.7813], ["O", 0.442, 0.4662, 0.6946], ["Ti", 0.9993, 0.3508, 0.9453], ["O", 0.9709, 0.3624, 0.9074], ["O", 0.03, 0.1503, 0.7484], ["O", 0.6808, 0.0139, 0.7906], ["O", 0.6512, 0.6524, 0.6788], ["O", 0.7965, 0.6231, 0.9633], ["Ti", 0.3762, 0.5612, 0.9389], ["Ti", 0.866, 0.3103, 0.8739], ["Ti", 0.7593, 0.5633, 0.8803], ["O", 0.7314, 0.633, 0.8448], ["O", 0.9544, 0.6915, 0.8821], ["O", 0.0502, 0.0229, 0.6438], ["O", 0.0517, 0.0025, 0.7937], ["O", 0.2484, 0.5588, 0.8373], ["Ti", 0.7144, 0.9833, 0.8641], ["B", 0.7521, 0.7708, 0.6621], ["O", 0.152, 0.1275, 0.9253], ["Ti", 0.6979, 0.8245, 0.9204], ["O", 0.683, 0.2408, 0.9141]]}, "definitions": "The barrier for holes is the channel's valence edge less the insulator's, and that for electrons is the insulator's conduction edge less the channel's. By our own rule, the glass's valence edge passes over one filled level for every 20 anions, which in oxides usually puts it 0.2 to 0.7 eV under the highest, and with nitrogen can put it further. Its conduction edge passes over up to as many empty levels that are spread over fewer than ten atoms.", "run_times": ["r²SCAN and HSE06 on the channel's crystal (4 atoms): 11 s on 16 vCPUs (Intel Xeon).", "melt, quench and vibrations of the glass with PET-MAD, 6 runs (110 atoms): 1,914 to 2,860 s each on 4 vCPUs (AMD EPYC).", "r²SCAN relaxation of the glass in the DFT code, 6 runs (110 atoms): 242 to 987 s each on 16 vCPUs (AMD EPYC, Intel Xeon).", "levels of the glass in the DFT code, once with HSE06 and twice with dielectric-dependent PBE0, 6 runs (110 atoms): 272 to 730 s each on 16 vCPUs (AMD EPYC, Intel Xeon).", "melt and quench of the insulator on the channel with PET-MAD, 10 runs (298 atoms): 1,290 to 2,021 s each on 16 vCPUs (AMD EPYC).", "r²SCAN relaxation of the stack in the DFT code, 10 runs (388 atoms): 454 to 888 s each on 16 vCPUs (AMD EPYC)."]}